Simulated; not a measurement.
{"formula": "Sc2RhIrAl4", "space_group": "Amm2", "property": "plasma frequency and Fermi velocity", "method": {"name": "r²SCAN", "program": "The DFT code and BoltzTraP2 26.3.1", "known_error": "In our tests on 28 metals, its plasma frequencies missed the measured ones by 13% in the median and were mostly too high, most of all in the magnets Fe and FeSn, at 1.7 and 2.6 times the measured."}, "notes": ["BoltzTraP2 interpolated the bands from 642 irreducible k-points. The sums over the Fermi surface are at 300 K, without spin–orbit coupling. The plasma frequency is Drude's, unscreened. All electrons are taken to have one mean free path λ, which isn't calculated. Correlations that make electrons heavier are left out."], "values": {"plasma_frequency_eV": 4.27, "rms_fermi_velocity_1e5_m_per_s": 4.53, "resistivity_times_mean_free_path_1e-16_ohm_m2": 13.0, "lowest_plasma_frequency_eV": 4.01, "highest_plasma_frequency_eV": 4.69, "resistivity_times_mean_free_path_along_best_axis_1e-16_ohm_m2": 11.2, "resistivity_times_mean_free_path_along_worst_axis_1e-16_ohm_m2": 14.1}, "structure": {"cell": {"a": 6.979, "b": 4.119, "c": 9.525}, "sites": [["Sc", "2a", 0, 0, 0], ["Sc", "2b", 0.5, 0, 0.1387], ["Rh", "2a", 0, 0, 0.2789], ["Ir", "2b", 0.5, 0, 0.8559], ["Al", "4c", 0.1964, 0, 0.714], ["Al", "4c", 0.3022, 0, 0.4216]], "relaxed_in": "r²SCAN", "starting_structure": "a calculated one from the Open Quantum Materials Database"}, "ground_state": {"method": "r²SCAN", "program": "dft", "energy_above_hull_meV_per_atom": 70, "magnetic_order": "none"}, "notes_on_the_results": {"notes": ["The plasma frequency is 4.69 eV along b, 4.08 along a and 4.01 along c, with a root mean square of 4.27. On their own k-mesh, these sums have 0.58 states per eV and atom at the Fermi level.", "The resistivity times λ is 11.2 × 10⁻¹⁶ Ω m² along b, 14.0 along a and 14.1 along c, with a harmonic mean of 13.0."]}, "run_times": {"this_property": ["r²SCAN single point with band energies (8 atoms, 320 k-points, bands at 102 k-points): 21 s on 4 vCPUs (AMD EPYC).", "r²SCAN single point with band energies, 4 runs (8 atoms, 320 k-points): from 10 s (bands at 264 k-points) to 13 s (bands at 320 k-points) on 16 vCPUs (AMD EPYC), summing to 47 s.", "BoltzTraP2, band interpolation and Boltzmann transport, 3 runs (8 atoms, 5 bands): from 5 s (102 irreducible k-points) to 8 s (642 irreducible k-points) on 4 vCPUs (AMD EPYC), summing to 18 s.", "Together these used 15 vCPU-minutes."]}}